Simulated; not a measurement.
{"formula": "MgTi2", "space_group": "I4/mmm", "property": "optical response and colour of a metal", "method": {"name": "r²SCAN", "program": "dft", "known_error": "In our tests on 21 metals, its reflectance near 633 nm missed the measured one by 4 percentage points in the median, but by 19 to 28 in copper, TiN and AuAl₂, and in an earlier test by 38 in VN."}, "notes": ["The spectrum is that of independent particles, without local fields or spin–orbit coupling. The free electrons' damping isn't calculated, but taken as 0.1 eV. The transitions between bands are smeared by 0.1 eV, and their lifetimes, which would smooth peaks and dips, are left out.", "A reflectance is a flat surface's at normal incidence, and the colour is that of its mirror reflection in daylight. They and ε are means over polarisations. The film is free-standing and has that mean ε, and the sunlight is AM1.5G. The sphere is far smaller than the wavelength, and a value for a range is a mean over photon energy. The dip is the lowest clear local minimum from 390 to 750 nm, and its place is only rough.", "The lowest plasmon is taken as the first energy at which ε₁ rises through zero with an ε₂ under 2, or under 5 if that zero is sharp. The strongest peak of energy loss can lie far higher. Over 8 eV ε₁ often grazes zero, so the plasmon can be many eV wide, and another zero could have counted. Its energy hasn't been tested against measurement."], "caution": "The crystal's structure or ground state is in some doubt; see the notes after the results.", "values": {"unscreened_plasma_energy_of_free_electrons_eV": 2.82, "least_unscreened_plasma_energy_over_polarisations_eV": 2.16, "polarisation_of_plasmon_and_onset": "across c", "lowest_plasmon_eV": 12.72, "interband_onset_eV": null, "reflectance_percent": {"450 nm": 66, "550 nm": 60, "633 nm": 58, "650 nm": 58}, "permittivity_at_633_nm": {"ε1": 1.1, "ε2": 25}, "dip_in_reflectance": {"wavelength_nm": 620, "reflectance_percent": 58}, "interband_ε2": {"0.5 eV": 35, "0.75 eV": 40, "1 eV": 43, "1.25 eV": 36, "1.5 eV": 32, "2 eV": 25, "3 eV": 12, "5 eV": 6.3}, "colour_CIELAB": {"L*": 82, "a*": -1, "b*": -4, "C*": 5}, "sunlight_absorbed_by_an_opaque_piece_percent": 40, "daylight_through_a_10_nm_film_percent": 15, "width_of_hyperbolic_range_eV": 0.0, "absorption_of_a_small_sphere_in_water_um2_per_um3": {"400 to 700 nm": 12, "700 to 1350 nm": 3.8}, "mean_interband_ε2_from_800_to_2500_nm": 38}, "structure": {"cell": {"a": 2.842, "c": 13.979}, "sites": [["Mg", "2a", 0, 0, 0], ["Ti", "4e", 0, 0, 0.3195]], "relaxed_in": "r²SCAN", "starting_structure": "a calculated one from the Open Quantum Materials Database"}, "ground_state": {"method": "r²SCAN", "program": "dft", "energy_above_hull_meV_per_atom": 32, "magnetic_order": "none"}, "notes_on_the_results": {"notes": ["The free electrons' plasma energy is 2.82 eV (3.1 across c and 2.2 along c). The plasmon is given for light polarised across c, where the crystal conducts best. That polarisation's ε₁ first rises through zero at 0.44 eV, but with an ε₂ of 39 that is too damped to count as a plasmon. The lowest zero that is sharp, or has little loss, is the plasmon at 12.72 eV.", "Up to 8 eV, the mean ε₂ of the transitions between bands has local peaks of 43 at 0.9 eV, 13 at 3.8 eV and 7.9 at 5.9 eV. For light polarised across c, the ε₂ of the transitions between bands is already over 1 at 0.3 eV, the lowest energy that is looked at, so no onset is given. A clear window, in which it stays under 1 just above the plasmon, is looked for only where the plasmon lies under 5 eV.", "At 633 nm, by axis, ε is 5.8 + 26i across c and −8.3 + 24i along c. Depending on the polarisation, it reflects 55% across c and 64% along c, a contrast of 9 points.", "Between 0.5 and 5 eV, a small sphere of it in water absorbs with its most prominent peak at 3.36 eV, where its cross-section for each volume is 49 μm² per μm³ and ε is −2.7 + 5.3i for the polarisation that absorbs most. By 5 eV that cross-section has risen further, to 83. The sphere's plasmon needs ε₁ near −3.5 and a small ε₂.", "From 1.71 eV to 2.20 eV, ε₁ is negative for one polarisation and positive for another, and that is the widest of several such stretches. But to count as hyperbolic it has to be larger in size than ε₂ in both, and no such range is 0.05 eV wide. Within that stretch it comes nearest at 2.00 eV, where ε is 6.3 + 27i across c and −6.9 + 22i along c.", "The remaining notes are on the crystal's structure and ground state.", "The crystal's relaxation began in space group Fmmm with 3 atoms in the primitive cell, and ended within 0.03 Å of the higher symmetry of space group I4/mmm.", "Learned potentials relaxed some other structures of this formula and put them higher, and DFT didn't calculate them, so one may still be lower."]}, "run_times": {"this_property": ["r²SCAN single point with independent-particle optics (3 atoms, 1,125 k-points, 46 bands, k·p interpolation between the k-points): 30 s on 4 vCPUs (AMD EPYC)."]}}